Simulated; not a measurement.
{"reaction": "Si(NEt2)(OMe)3 → Si(NHEt)(OMe)3 + C2H4", "what": "Loss of an alkene from NEt2 in (diethylamino)trimethoxysilane, in the gas", "ligands": {"NEt2": "diethylamido", "OMe": "methoxo", "NHEt": "ethylamido"}, "about": "Each species is calculated as one uncharged molecule in vacuum, in its lowest form found, whatever its form in a real solid, liquid or vapour. Molecules are chosen to fill series, and some have never been made.", "series": ["Loss of an alkene from NEt2 in M(NEt2)(OMe)3, in the gas", "Loss of an alkene from X in Si(OMe)3X, in the gas", "Loss of an alkene from NEt2 in Si(NEt2)Z3, in the gas"], "method": {"program": "The DFT code, in Gaussian basis sets, with all electrons and scalar relativity (X2C).", "structures": "Shapes, conformers and spins were searched with the learned potential OrbMol-v2. The lowest few of each spin were then relaxed in PBE0-D3(BJ), which also gave the harmonic vibrations. That used x2c-TZVPPall on C and H, and the energies' basis on other atoms.", "energies": "Single points on those structures, each with a search for lower electronic states, in x2c-TZVPPall (quadruple zeta from K on) with added diffuse functions, and with no counterpoise correction. Open shells are unrestricted, and so is a singlet where that lowers it. Each species has the spin that is lowest in ωB97M-V, which is the main method. ωB97M(2) is a double hybrid.", "CCSD(T)": "On restricted Hartree–Fock orbitals, in x2c-TZVPPall, plus MP2's change on going to x2c-QZVPPall with added diffuse functions. Hf to Hg instead have cc-pwCVTZ-PP and cc-pwCVQZ-PP, with core potentials. The valence is correlated, with any shells just under it, and the rest is frozen. It isn't extrapolated to a complete basis.", "thermal_terms": "An ideal gas at 1 bar, of rigid rotors with PBE0-D3(BJ)'s unscaled harmonic vibrations. The entropy of modes under about 100 cm⁻¹ is damped by Grimme's formula. Only one conformer counts, so entropies and free energies of floppy molecules are rough. All the methods share these terms, and the spin–orbit shift.", "charges_and_bond_orders": "Intrinsic charges and spin populations come from the DFT code's own form of intrinsic atomic orbitals, and bond orders are Wiberg–Mayer indices in similar orbitals.", "spin_orbit_coupling": "Only degenerate radicals' first-order lowering is counted, from their PBE0 orbitals, or for a free atom from the DFT code's built-in PBE atom."}, "check_against_measurements": "This kind of step is unchecked, as the check had no such case. On 16 measured enthalpies of reductive elimination (of H2, CH4, SiH4 or a halogen, mostly from groups 13 and 14), ωB97M-V is off by a mean of 11 kJ/mol (3.7%), and passes the marks that were set beforehand.", "check_of_the_search": "Of 139 random reactions that were searched again, with 2.5 times the effort and other random starts, 0 of 263 species and 2 of 32 saddles came out over 4 kJ/mol lower. The largest fall in a barrier was 41 kJ/mol (13%). The reaction enthalpies moved by a mean of 0.1 kJ/mol (0.04%). That leaves out 1 whose repeat hadn't ended.", "products_less_reactants": {"enthalpy_at_298_K_kJ_per_mol": {"ωB97M-V": 74.1, "PBE0-D3(BJ)": 86.5, "r²SCAN-D4": 76.7, "ωB97M(2)": 75.5, "CCSD(T)": 70.8}, "agreement": "The 5 values agree on its sign. They span 16 kJ/mol, or 21% of ωB97M-V's.", "its_parts_kJ_per_mol": {"ωB97M-V electronic energy": 85.2, "spin–orbit shift": 0.0, "PBE0-D3(BJ) zero-point energy": -14.8, "heating to 298 K": 3.8}, "PBE0-D3(BJ)_entropy_at_298_K_J_per_mol_K": 172, "ωB97M-V_Gibbs_energy_at_1_bar_kJ_per_mol": {"298 K": 23, "500 K": -13, "700 K": -47}, "D3(BJ)_dispersion's_part_of_PBE0's_value_kJ_per_mol": 17.0}, "barrier": {"path": "One step, in the reactant's spin, in which a hydrogen moves from the alkyl group's second carbon to the ligand's donor atom, whose bond to that group breaks. No other mechanism was searched, and one may be faster.", "search": "It's the lowest found in 48 tries with the learned potential OrbMol-v2, refined in PBE0-D3(BJ). Only the potential's own saddle, which lies close by, was followed downhill to both sides.", "check_against_measurements": "This kind of step is unchecked, as the check had no such case. A check on 9 measured activation energies (of β-hydride elimination from alkyls of B, Al and Ga, and of the decay of SiH4, Si2H6 and GeH4) missed its marks, as only 5 gave a saddle in PBE0. With ωB97M-V added for such saddles, 9 of the same cases give one, and ωB97M-V is off by a mean of 10 kJ/mol (6.3%), and most on Si2H6, whose saddle lies under its products. Its changes between like molecules are 83% off, and too few are clear for a verdict.", "from_the_separate_reactants_to_the_saddle_without_tunnelling": {"enthalpy_at_298_K_kJ_per_mol": {"ωB97M-V": 285.0, "PBE0-D3(BJ)": 281.6, "r²SCAN-D4": 276.3, "ωB97M(2)": 287.0, "CCSD(T)": 286.3}, "agreement": "The 5 values agree on its sign. They span 11 kJ/mol, or 4% of ωB97M-V's.", "its_parts_kJ_per_mol": {"ωB97M-V electronic energy": 300.6, "spin–orbit shift": 0.0, "PBE0-D3(BJ) zero-point energy": -14.7, "heating to 298 K": -0.8}, "PBE0-D3(BJ)_entropy_at_298_K_J_per_mol_K": -8, "ωB97M-V_Gibbs_energy_at_1_bar_kJ_per_mol": {"298 K": 287, "500 K": 288, "700 K": 288}, "D3(BJ)_dispersion's_part_of_PBE0's_value_kJ_per_mol": -2.7}, "saddle_in_PBE0-D3(BJ)": {"imaginary_wavenumber_cm⁻¹": 761, "breaking": [{"bond": "C–H", "length_Å": 1.773, "order": 0.25}, {"bond": "N–C", "length_Å": 1.584, "order": 0.82}], "forming": [{"bond": "N–H", "length_Å": 1.12, "order": 0.59}], "moving_hydrogen's_intrinsic_charge_e": 0.3, "centre's_intrinsic_charge_e": 1.76, "atoms_Å": "Si 0.000 0.000 0.000; C -0.040 -2.310 2.403; C 1.224 -1.855 1.707; N 1.020 -1.422 0.310; C 0.831 -2.620 -0.708; C 2.175 -2.714 -1.326; H -0.765 -1.499 2.487; H -0.518 -3.135 1.872; H 0.201 -2.656 3.409; H 1.964 -2.661 1.664; H 1.674 -1.022 2.247; H 0.491 -3.462 -0.102; H 0.021 -2.330 -1.382; H 2.026 -1.369 -0.181; H 2.723 -3.620 -1.073; H 2.182 -2.552 -2.404; C -2.471 -0.835 -0.750; O -1.580 -0.280 0.197; H -2.209 -0.534 -1.766; H -3.475 -0.478 -0.520; H -2.463 -1.926 -0.686; C 1.473 0.759 -2.140; O 0.224 0.461 -1.532; H 1.282 0.999 -3.185; H 2.148 -0.101 -2.082; H 1.940 1.622 -1.659; C -0.094 2.329 1.329; O 0.494 1.060 1.121; H -0.002 2.958 0.440; H 0.431 2.811 2.154; H -1.151 2.232 1.587"}}, "rates": {"method": "Transition-state theory for this one path, with no tunnelling or recrossing. It's capped where the step or its reverse would outrun the collisions of hard spheres 5 Å across. It's the forward rate alone, in the high-pressure limit, so a small molecule at a reactor's pressure can be far slower, and a surface far faster. The rates aren't checked against measurements, and an error of 10 kJ/mol changes one 8-fold at 300 °C. The methods share their entropies, whose error can be tenfold too, and isn't in the spread.", "200 °C": {"log10_of_the_rate_per_s": {"ωB97M-V": -18.8, "PBE0-D3(BJ)": -18.4, "r²SCAN-D4": -17.8, "ωB97M(2)": -19.0, "CCSD(T)": -18.9}, "spread_across_methods_in_powers_of_ten": 1.2, "in_ωB97M-V": {"set_by": "the saddle", "ΔH_kJ_per_mol": 285, "log10_of_the_prefactor_of_exp(−ΔH/RT)_per_s": 12.7}}, "300 °C": {"log10_of_the_rate_per_s": {"ωB97M-V": -13.2, "PBE0-D3(BJ)": -12.9, "r²SCAN-D4": -12.4, "ωB97M(2)": -13.4, "CCSD(T)": -13.3}, "spread_across_methods_in_powers_of_ten": 1.0, "in_ωB97M-V": {"set_by": "the saddle", "ΔH_kJ_per_mol": 285, "log10_of_the_prefactor_of_exp(−ΔH/RT)_per_s": 12.8}}, "400 °C": {"log10_of_the_rate_per_s": {"ωB97M-V": -9.2, "PBE0-D3(BJ)": -9.0, "r²SCAN-D4": -8.5, "ωB97M(2)": -9.4, "CCSD(T)": -9.3}, "spread_across_methods_in_powers_of_ten": 0.8, "in_ωB97M-V": {"set_by": "the saddle", "ΔH_kJ_per_mol": 285, "log10_of_the_prefactor_of_exp(−ΔH/RT)_per_s": 12.9}}}, "species": [{"species": "Si(NEt2)(OMe)3", "name": "(diethylamino)trimethoxysilane", "formula": "C7H19NO3Si", "spin": "singlet", "starts_relaxed": {"by the learned potential": 48, "by DFT, until clearly higher": 2}, "in_PBE0-D3(BJ)": {"bonds_to_the_centre": [{"ligand": "NEt2", "count": 1, "distances_Å": {"Si–N": 1.698}, "bond_order": 0.85, "relaxed_force_constant_N_per_m": 460, "ligand's_intrinsic_charge_e": -0.35}, {"ligand": "OMe", "count": 3, "distances_Å": {"Si–O": 1.636}, "bond_order": 0.74, "relaxed_force_constant_N_per_m": 468, "ligand's_intrinsic_charge_e": -0.47}], "angles_degrees": {"N–Si–O": [107, 110, 116], "O–Si–O": [105, 106, 113]}, "centre's_charge_e": {"intrinsic": 1.73, "Bader": 3.24}, "dipole_moment_D": 0.92, "highest_filled_level_eV": -6.37, "orbital_gap_eV": 6.18, "zero_point_energy_kJ_per_mol": 706.5, "entropy_at_298_K_J_per_mol_K": 560, "strongest_harmonic_infrared_bands_[cm⁻¹,km/mol]": [[832, 120], [1066, 122], [1148, 571], [1220, 364], [3018, 129]], "atoms_Å": "Si 0.000 0.000 0.000; C -0.127 -2.725 2.308; C 0.990 -1.866 1.735; N 0.779 -1.467 0.353; C 1.009 -2.492 -0.647; C 2.480 -2.811 -0.866; H -1.071 -2.178 2.302; H -0.263 -3.645 1.735; H 0.097 -3.010 3.339; H 1.945 -2.397 1.816; H 1.100 -0.961 2.335; H 0.476 -3.413 -0.378; H 0.569 -2.159 -1.590; H 2.951 -3.190 0.042; H 2.595 -3.575 -1.638; H 3.025 -1.919 -1.178; C -2.529 -0.802 -0.323; O -1.605 0.049 0.311; H -2.578 -0.603 -1.398; H -3.514 -0.625 0.111; H -2.270 -1.856 -0.174; C 1.372 0.584 -2.236; O 0.143 0.336 -1.594; H 1.208 1.314 -3.031; H 1.766 -0.332 -2.685; H 2.122 0.982 -1.546; C 0.074 2.386 1.224; O 0.666 1.133 0.962; H 0.023 2.998 0.319; H 0.691 2.904 1.959; H -0.936 2.271 1.623"}}, {"species": "Si(NHEt)(OMe)3", "name": "(ethylamino)trimethoxysilane", "formula": "C5H15NO3Si", "spin": "singlet", "starts_relaxed": {"by the learned potential": 40, "by DFT, until clearly higher": 3}, "in_PBE0-D3(BJ)": {"bonds_to_the_centre": [{"ligand": "NHEt", "count": 1, "distances_Å": {"Si–N": 1.695}, "bond_order": 0.86, "relaxed_force_constant_N_per_m": 455, "ligand's_intrinsic_charge_e": -0.36}, {"ligand": "OMe", "count": 3, "distances_Å": {"Si–O": 1.627}, "bond_order": 0.77, "relaxed_force_constant_N_per_m": 490, "ligand's_intrinsic_charge_e": -0.46}], "angles_degrees": {"N–Si–O": [107, 108, 117], "O–Si–O": [105, 106, 115]}, "centre's_charge_e": {"intrinsic": 1.75, "Bader": 3.24}, "dipole_moment_D": 1.06, "highest_filled_level_eV": -6.85, "orbital_gap_eV": 6.64, "zero_point_energy_kJ_per_mol": 557.5, "entropy_at_298_K_J_per_mol_K": 513, "strongest_harmonic_infrared_bands_[cm⁻¹,km/mol]": [[843, 127], [1150, 585], [1218, 288], [3019, 131], [3118, 127]], "atoms_Å": "Si 0.000 0.000 0.000; C -0.176 -2.764 -2.376; C 0.635 -2.481 -1.123; N 0.931 -1.077 -0.920; H 0.353 -2.421 -3.269; H -0.367 -3.834 -2.489; H -1.137 -2.246 -2.336; H 0.093 -2.836 -0.244; H 1.570 -3.051 -1.152; H 1.573 -0.691 -1.592; C -1.314 -0.359 2.316; O -0.295 -0.739 1.419; H -2.285 -0.316 1.818; H -1.107 0.620 2.759; H -1.355 -1.100 3.115; C -1.648 1.097 -1.804; O -1.468 0.402 -0.595; H -2.718 1.190 -1.992; H -1.211 2.099 -1.754; H -1.195 0.560 -2.645; C 2.096 1.514 0.722; O 0.826 1.405 0.123; H 2.074 1.183 1.765; H 2.845 0.919 0.190; H 2.399 2.561 0.694"}}, {"species": "C2H4", "name": "ethylene", "formula": "C2H4", "smiles": "C=C", "spin": "singlet"}], "run_times": ["search over shapes, conformers and spins, with the learned potential OrbMol-v2, 3 runs (6 to 31 atoms): 14 to 216 s each on 4 vCPUs (AMD EPYC).", "PBE0-D3(BJ) relaxations and vibrations, in the DFT code (31 atoms): 197 s on 16 vCPUs (AMD EPYC).", "single points in four functionals, with PBE0's charges and bond orders, in the DFT code, 2 runs (31 atoms): 145 to 154 s each on 16 vCPUs (AMD EPYC).", "PBE0-D3(BJ) relaxations and vibrations, in the DFT code (25 atoms): 249 s on 8 vCPUs (AMD EPYC).", "single points in four functionals, with PBE0's charges and bond orders, in the DFT code (25 atoms): 186 s on 8 vCPUs (AMD EPYC).", "PBE0-D3(BJ) relaxations and vibrations, in the DFT code (6 atoms): 10 s on 4 vCPUs (AMD EPYC).", "single points in four functionals, with PBE0's charges and bond orders, in the DFT code (6 atoms): 17 s on 4 vCPUs (AMD EPYC).", "CCSD(T) in a triple-zeta basis, and MP2 in a quadruple-zeta one, in the DFT code, 3 runs (25 to 31 atoms): 27 to 62 s each on one H200.", "CCSD(T) in a triple-zeta basis, and MP2 in a quadruple-zeta one, in the DFT code (6 atoms): 5 s on 4 vCPUs (AMD EPYC).", "search for the saddle point, with the learned potential OrbMol-v2 (31 atoms): 844 s on 4 vCPUs (AMD EPYC).", "PBE0-D3(BJ) saddle search and vibrations, in the DFT code (31 atoms): 208 s on 16 vCPUs (AMD EPYC)."]}